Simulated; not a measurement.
{"formula": "SrGa2B2O7", "space_group": "Cmcm", "property": "Seebeck coefficient against doping and temperature", "of": {"carriers": "electrons"}, "method": {"name": "Boltzmann equation at a constant relaxation time, on HSE06's bands with spin–orbit coupling, as our own script fitted them to its levels and r²SCAN's", "program": "The DFT code and BoltzTraP2 26.3.1"}, "notes": ["BoltzTraP2 interpolated the bands from 120 k-points that symmetry leaves distinct, and misses further points near the edges by about 2 meV.", "Each mass is that of one parabolic band with as many electrons and the same conductivity or Seebeck coefficient.", "The values without an axis are for grains of all orientations side by side.", "While one sign of carrier conducts, the coefficient depends on how the relaxation time changes with energy, and not on its length. The second set of values has scattering in proportion to the density of states, which in doped crystals missed measurements by more, nearly always falling short, and sometimes had the wrong sign.", "The highest power factor is sought among the dopings of 10¹⁷ to 10²¹ per cm³ that give the coefficient the carriers' own sign, and leave the Fermi level within 0.5 eV of the gap.", "Doping only moves the Fermi level in the static crystal's bands, which is crude at 10²¹ per cm³. Phonon drag and polarons are left out, and whether the crystal can be so doped or so heated isn't calculated.", "The remaining notes are on the crystal's structure and ground state.", "The gap in r²SCAN is typically 20 to 30% too narrow, by our tests."], "caution": "Some of these results are doubtful; see the notes after them.", "values": {"net_doping_per_cm3": [1e+18, 1e+19, 1e+20, 1e+21], "seebeck_coefficient_microvolt_per_K": {"300 K": [-384, -195, -60, null], "600 K": [-474, -279, -110, null], "900 K": [-528, -331, -150, null]}, "seebeck_coefficient_with_scattering_by_density_of_states_microvolt_per_K": {"300 K": [-335, -153, -38, null], "600 K": [-426, -233, -76, null], "900 K": [-478, -282, -109, null]}, "seebeck_coefficient_by_axis_microvolt_per_K": {"a": {"300 K": [-384, -195, -59, null], "600 K": [-474, -279, -110, null], "900 K": [-527, -330, -149, null]}, "b": {"300 K": [-384, -195, -60, null], "600 K": [-474, -279, -110, null], "900 K": [-527, -331, -150, null]}, "c": {"300 K": [-384, -196, -60, null], "600 K": [-475, -280, -111, null], "900 K": [-528, -332, -151, null]}}, "conductivity_over_relaxation_time_1e18_per_ohm_m_s": {"300 K": [0.065, 0.65, 6.2, null], "600 K": [0.064, 0.63, 6.1, null], "900 K": [0.062, 0.62, 6.0, null]}, "conductivity_over_relaxation_time_by_axis_1e18_per_ohm_m_s": {"a": {"300 K": [0.064, 0.63, 6.0, null], "600 K": [0.062, 0.62, 5.9, null], "900 K": [0.06, 0.6, 5.8, null]}, "b": {"300 K": [0.06, 0.59, 5.7, null], "600 K": [0.058, 0.58, 5.6, null], "900 K": [0.057, 0.56, 5.5, null]}, "c": {"300 K": [0.072, 0.72, 6.9, null], "600 K": [0.071, 0.71, 6.9, null], "900 K": [0.069, 0.69, 6.7, null]}}, "fermi_level_above_the_conduction_band_bottom_eV": {"300 K": [-0.05, 0.02, 0.18, null], "600 K": [-0.15, -0.03, 0.16, null], "900 K": [-0.28, -0.1, 0.14, null]}, "conductivity_mass_in_electron_masses": {"300 K": [0.43, 0.43, 0.45, null], "600 K": [0.44, 0.44, 0.46, null], "900 K": [0.45, 0.46, 0.47, null]}, "seebeck_mass_in_electron_masses": {"300 K": [0.43, 0.43, 0.44, null], "600 K": [0.43, 0.43, 0.44, null], "900 K": [0.43, 0.43, 0.44, null]}, "highest_power_factor_over_relaxation_time_1e10_W_per_m_K2_s": {"300 K": 2.7, "600 K": 7.6, "900 K": 14}, "doping_at_that_power_factor_per_cm3": {"300 K": 3e+19, "600 K": 7e+19, "900 K": 1e+20}, "seebeck_coefficient_at_that_power_factor_microvolt_per_K": {"300 K": -130, "600 K": -132, "900 K": -135}, "gap_of_these_bands_eV": 6.02}, "structure": {"cell": {"a": 11.71, "b": 8.372, "c": 5.702}, "sites": [["Sr", "4c", 0, 0.1835, 0.25], ["Ga", "8g", 0.2091, 0.9157, 0.25], ["B", "8g", 0.1093, 0.5961, 0.25], ["O", "4c", 0, 0.6624, 0.25], ["O", "8e", 0.1298, 0, 0], ["O", "8g", 0.1303, 0.4353, 0.25], ["O", "8g", 0.1996, 0.6965, 0.25]], "relaxed_in": "r²SCAN", "starting_structure": "a measured one from the Crystallography Open Database"}, "ground_state": {"method": "r²SCAN", "program": "dft", "energy_above_hull_meV_per_atom": 5, "magnetic_order": "none"}, "notes_on_the_results": {"notes": ["The bands are r²SCAN's, corrected by a fit to HSE06's own levels at 38 k-points. Near the edges the fit misses a point that is left out of it by about 4 meV, on average.", "The bands have a gap of 6.02 eV, against a gap of 4.85 eV in r²SCAN with spin–orbit coupling.", "Within 0.3 eV of their bottom, the conduction bands have minima at Γ (one valley).", "A null Seebeck coefficient at one doping is where the Fermi level would lie over 0.5 eV beyond the gap, which wasn't calculated."], "on_the_method": {"known_error": "In our only tests with gaps over 1 eV in r²SCAN, on three oxides and TiCoSb, whose gaps reach 2.2 eV, it fell short of all 14 measured coefficients, typically by a third."}}, "run_times": {"this_property": ["r²SCAN+SOC single point with band energies, 7 runs (24 atoms, 36 k-points): from 17 s (bands at 4 k-points) to 47 s (bands at 50 k-points) on 16 vCPUs (AMD EPYC), summing to 3.4 min.", "Gaussian-process model of a hybrid's correction to the bands, 3 runs: 1 to 2 s each on 4 vCPUs (Intel Xeon), summing to 5 s.", "HSE06+SOC single point with band energies, 5 runs (24 atoms, 3×3×3 k-mesh, bands at 6 k-points, light settings): 1.8 to 2.1 min each on 32 vCPUs (AMD EPYC), summing to 9.9 min.", "BoltzTraP2, band interpolation and Boltzmann transport (24 atoms, 16 bands, 120 irreducible k-points): 7 s on 4 vCPUs (Intel Xeon).", "BoltzTraP2, band interpolation and search for valleys (24 atoms, 16 bands, 120 irreducible k-points): 3 s on 4 vCPUs (Intel Xeon).", "Together these used 6.2 vCPU-hours."]}}